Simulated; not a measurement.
{"formula": "TcAuAl2", "space_group": "P4/mmm", "property": "Mössbauer parameters", "of": {"nucleus": "197Au"}, "method": {"name": "r²SCAN", "program": "dft", "known_error": "Those of linear gold(I) were 11 to 38% too small, and those of square-planar gold(III) up to 1.9 mm/s off, most of all where the measured one is near zero."}, "notes": ["Spin–orbit coupling is left out, which can move the gradients at and beside Au. In our tests it moved some heavy elements' by next to nothing, and Bi's in Bi₂Se₃ by over half.", "The line was fitted to shifts from −1.47 to +2.45 mm/s, so one outside that range may be further off."], "structure": {"cell": {"a": 4.203, "c": 3.281}, "sites": [["Tc", "1a", 0, 0, 0], ["Au", "1c", 0.5, 0.5, 0], ["Al", "2e", 0, 0.5, 0.5]], "relaxed_in": "r²SCAN", "starting_structure": "a calculated one from the Alexandria database"}, "values": {"sites": {"Au": {"isomer_shift_mm_per_s": null, "quadrupole_splitting_mm_per_s": 3.61, "Vzz_1e21_V_per_m2": 34.0, "asymmetry": 0, "Vzz_axis": "along c"}}}, "ground_state": {"method": "r²SCAN", "program": "dft", "energy_above_hull_meV_per_atom": 0, "magnetic_order": "none"}, "notes_on_the_results": {"notes": ["The parameters are for atoms at rest. Velocities are for the γ ray of 77.3 keV. The splitting has the sign of eQVzz, for the ground level's tabulated quadrupole moment Q of +547 mb (Stone, IAEA, INDC(NDS)-0833, 2021).", "At Au the isomer shift comes out as +3.92 mm/s.", "By Löwdin's projections in the DFT code, Au's d orbitals hold 9.52 electrons, and dxy + dx²−y² − (dxz + dyz)/2 − dz² is −0.05, with z along the axis of Vzz. These counts move charge from anions to cations, so they compare only between sites with like neighbours, and to about 0.03 electron. A positive imbalance makes Vzz more positive, but uneven p orbitals, which aren't counted, often outweigh it.", "The isomer shift is against a source in Pt, from the density at the nucleus by a straight line that is fitted to the measured shifts of 12 sites. It misses those by nearly a fifth of their range, so the shift isn't given as a value."]}, "run_times": {"this_property": ["r²SCAN single point with electric field gradients (4 atoms, 17,328 k-points): 68 s on 4 vCPUs (Intel Xeon).", "r²SCAN single point with electric field gradients on a coarser k-mesh as a check (4 atoms, 6,664 k-points): 22 s on 4 vCPUs (Intel Xeon).", "r²SCAN single point (4 atoms, 3,388 k-points): 23 s on 4 vCPUs (Intel Xeon).", "Together these used 7.5 vCPU-minutes."]}}